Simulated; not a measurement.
{"material": "amorphous Hf₇₃Al₂₇ oxynitride with 40% N", "nominal_atomic_percent": {"Al": 10.57, "Hf": 28.58, "N": 24.34, "O": 36.51}, "how_its_cells_were_made": "The learned potential PET-MAD-S 1.6 cooled 6 melts of about 101 atoms (starting temperature 4400 to 4500 K) at 96 to 290 K/ps, with its pressure corrected to DFT's, to 45% of their starting temperature, and then to 300 K in a few ps. VASP, in r²SCAN+rVV10 without spin, then relaxed each glass's atoms and volume at 0 K. Springs kept the hot anions from pairing. So fast a quench leaves more disorder than a real glass has, and the composition may really crystallise or unmix.", "cell": "Number 4 of 6. One cell's values scatter about the glass's.", "atoms_in_the_cell": {"Al": 11, "Hf": 29, "N": 25, "O": 37}, "structure": {"method": "A learned potential's quench, last relaxed in r²SCAN+rVV10 by our DFT code.", "cubic_cell_side_angstrom": 10.942, "positions_angstrom": {"Al": [[10.21, 9.56, 6.08], [10.17, 6.69, 5.21], [8.43, 3.79, 4.31], [5.53, 4.6, 2.41], [9.04, 6.81, 7.55], [6.22, 9.95, 4.01], [9.84, 7.02, 0.01], [8.2, 3.39, 8.23], [6.03, 3.68, 10.38], [0.64, 3.15, 4.67], [5.71, 3.85, 6.5]], "Hf": [[4.05, 6.18, 8.45], [2.69, 3.07, 7.19], [7.94, 6.31, 1.94], [6.15, 0.85, 8.97], [2.69, 6.96, 0.74], [2.75, 10.37, 7.72], [3.13, 1.36, 10.45], [2.31, 6.3, 5.4], [6.43, 6.39, 5.31], [1.1, 7.33, 8.46], [9.29, 0.56, 3.29], [6.76, 6.87, 10.07], [8.56, 9.69, 8.85], [0.31, 9.93, 10.73], [1.08, 4.58, 10.18], [8.66, 3.3, 0.86], [10.75, 5.15, 2.73], [0.54, 1.98, 1.63], [0.36, 8.27, 2.94], [7.89, 1.2, 6.18], [4.55, 1.67, 4.4], [2.96, 4.06, 2.03], [4.67, 7.55, 2.98], [10.64, 4.37, 6.99], [2.92, 10.11, 2.16], [8.06, 9.57, 1.06], [5.1, 9.54, 10.63], [0.14, 1.32, 7.89], [1.55, 0.36, 4.92]], "N": [[7.41, 10.9, 7.68], [0.72, 3.43, 8.53], [9.4, 1.55, 1.43], [0.77, 10.44, 6.68], [8.69, 4.48, 2.6], [4.56, 3.21, 3.01], [2.21, 1.21, 8.54], [2.78, 7.25, 7.19], [1.51, 0.38, 0.73], [9.42, 8.79, 10.61], [4.33, 2.82, 5.99], [9.36, 2.37, 7.22], [2.32, 3.04, 0.4], [10.8, 6.22, 9.7], [7.0, 10.47, 10.41], [2.48, 6.23, 9.79], [0.67, 6.47, 4.02], [1.75, 4.43, 5.88], [6.75, 7.94, 1.03], [10.11, 4.32, 4.87], [0.17, 1.49, 3.66], [4.48, 10.64, 9.0], [10.86, 6.45, 6.9], [4.18, 5.77, 1.68], [9.84, 6.96, 1.93]], "O": [[4.17, 0.1, 0.77], [10.21, 8.44, 4.74], [2.65, 7.88, 2.95], [8.19, 2.06, 4.25], [10.16, 0.07, 9.24], [10.59, 3.82, 0.68], [5.78, 5.22, 9.64], [1.03, 2.07, 6.06], [4.67, 9.69, 3.19], [9.66, 8.67, 7.49], [5.02, 2.3, 10.07], [7.7, 3.04, 9.91], [6.14, 0.49, 4.97], [7.76, 7.61, 8.56], [1.2, 8.49, 0.96], [9.17, 10.82, 5.37], [1.28, 3.62, 3.05], [2.98, 0.9, 3.4], [4.23, 6.44, 4.66], [1.35, 9.89, 3.56], [6.95, 4.31, 5.21], [5.56, 5.6, 6.94], [3.65, 4.24, 8.37], [9.96, 9.84, 2.13], [3.32, 0.16, 5.95], [5.03, 7.77, 9.51], [8.34, 5.86, 0.02], [6.36, 5.97, 3.24], [7.49, 10.36, 2.87], [6.56, 4.04, 1.08], [6.26, 8.25, 4.49], [8.39, 6.72, 5.78], [1.49, 9.22, 9.22], [8.76, 5.01, 7.9], [6.67, 2.73, 7.52], [3.94, 8.54, 1.01], [1.41, 5.55, 1.37]]}}, "density": {"method": "The volume that VASP's r²SCAN+rVV10 gave after the learned potential's quench.", "known_error": "It was 4% from the measured density (root mean square) in 45 oxide glasses and dense films.", "g_per_cm3": 8.13}, "thermal_conductivity": {"method": "Calculated by the harmonic theory of Allen and Feldman, in r²SCAN+rVV10 without spin, by our plane-wave PAW DFT code. That relaxed the cell's atoms again at its volume, to 0.003 eV/Å, and found its force constants by perturbation theory, at 500 eV and Γ. They were interpolated to 4×4×4 wavevectors, with the long-ranged forces of the Born charges. A mode's diffusivity sums its couplings to the others by the heat flux, and we gave that sum's delta function a Gaussian's standard deviation of 1.2 meV, which is four spacings of the lower half of the modes. The modes have Bose–Einstein statistics, and the structure is frozen at every temperature. Anharmonicity, the long free paths of sound waves, any electrons' heat and a film's interfaces are left out.", "known_error": "It usually reads low, and it failed its check on films. For about 55 bulk oxide glasses at room temperature, it gave a median 0.8 of the measured value, and 0.65 to 1.1 for eight in ten. About a quarter of those were measured as diffusivities, which we multiplied by our own heat capacities. For 19 oxide and nitride films the median was 0.8 too, but that range was 0.5 to 1.6, and it predicted the changes between one laboratory's films no better than assuming none. In–Zn and In–Ga–Zn oxides read 0.45 to 0.75, and no oxide of Hf or Zr could be checked. Other temperatures are nearly unchecked, and the cold values can be much lower still, as Si₃N₄'s was at 100 K.", "at_300_k_w_per_m_k": 0.723, "along_x_y_and_z_at_300_k_w_per_m_k": [0.718, 0.694, 0.758], "by_temperature_w_per_m_k": {"100 K": 0.347, "150 K": 0.475, "200 K": 0.58, "250 K": 0.661, "300 K": 0.723, "400 K": 0.804, "500 K": 0.852, "600 K": 0.881}}, "dielectric_response": {"method": "Perturbation theory in r²SCAN+rVV10 by our DFT code, on a shifted 2×2×2 mesh, with the ions' part from the harmonic modes at Γ. One soft mode can dominate that part in a cell.", "known_error": "These weren't themselves checked against measurements. In 356 oxide cells both constants were a median 2% above those of a method in VASP, whose static constant erred by about 25% against measured oxides. That one was 1.6 to 1.8 times too high for five of nine films with much La or Zr, and only 0.4 to 0.6 of the four highest measured constants, those of Nb₂O₅, SrTa₂O₆, LaLuO₃ and a bismuth borate.", "electronic_dielectric_constant": 4.91, "static_dielectric_constant": 17.8, "mean_born_charges_e": {"Al": 2.93, "Hf": 4.65, "N": -3.0, "O": -2.49}}, "notes_on_the_results": {"remarks": ["1 of the 6 melts showed Bragg peaks at first, and ended amorphous only when cooled again, faster."]}, "run_times": ["r²SCAN+rVV10 relaxation, perturbation theory with a field and Allen–Feldman sums in our DFT code (102 atoms): 761 s on 16 vCPUs (AMD EPYC)."]}